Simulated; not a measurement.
{"formula": "KNbCl6", "space_group": "C2/c", "property": "refractive index and optical absorption", "method": {"name": "r²SCAN+rVV10 by independent particles, moved to HSE06's gap, without excitons, local fields, phonons or spin–orbit coupling", "program": "dft", "known_error": "In our tests on 54 crystals with direct gaps over 1.2 eV, it missed the refractive index measured below the gap by 3% on average, while Abbe numbers were about a quarter too high, and absorption near the edge was often only half the measured."}, "notes": ["The onsets share the error of HSE06's gap. We have no test on such crystals, and in our tests on other compounds of early transition metals HSE06 was usually wider than the measured gap, mostly an edge of absorption, by 0.4 to 1.0 eV.", "Coordinates of k are in the reciprocal axes of the conventional cell.", "The remaining notes are on the crystal's structure and ground state.", "The gap of a halide in r²SCAN+rVV10 is typically 25 to 35% too narrow, by our tests."], "values": {"refractive_index_at_long_wavelengths": 2.05, "electronic_permittivity": 4.22, "refractive_index_at_589_nm": 2.19, "refractive_index_at_589_nm_by_polarisation": {"perpendicular to the ab plane": 2.17, "along b": 2.18, "along a": 2.21}, "birefringence_at_long_wavelengths": 0.025, "birefringence_at_589_nm": 0.043, "abbe_number": 9.1, "onset_of_direct_absorption_at_1_per_μm_eV": 3.33, "onset_above_band_gap_eV": 0.09, "onset_of_direct_absorption_at_10_per_μm_eV": 3.44, "direct_absorption_at_589_nm_per_μm": 0, "efficiency_of_an_ideal_solar_cell_0.5_μm_thick_by_direct_absorption_percent": 2.1}, "structure": {"cell": {"a": 11.72, "b": 6.1, "c": 11.819, "beta": 101.79}, "sites": [["K", "4e", 0, 0.0901, 0.25], ["Nb", "4c", 0.25, 0.25, 0], ["Cl", "8f", 0.0759, 0.4049, 0.8934], ["Cl", "8f", 0.1447, 0.0662, 0.5319], ["Cl", "8f", 0.2135, 0.4081, 0.1717]], "relaxed_in": "r²SCAN+rVV10", "starting_structure": "a guess, made by putting other elements into another crystal's structure, and relaxing or resizing it with learned potentials"}, "ground_state": {"method": "r²SCAN+rVV10", "program": "dft", "energy_above_hull_meV_per_atom": 0, "magnetic_order": "none"}, "notes_on_the_results": {"notes": ["Every transition is moved up by 0.82 eV, which makes the least direct gap 3.27 eV, as in HSE06. The band gap in HSE06 is 3.23 eV, and without phonons nothing is absorbed between the two.", "The transition across r²SCAN+rVV10's least direct gap, at the zone-boundary point k = (0.5, 0.5, −0.5), is forbidden or nearly so: its Kane energy 2|p|²/m is under 0.01 eV. The first transition at that point whose mean Kane energy is 1 eV or more lies 0.55 eV higher.", "The polarisations' onsets lie close together: their spread, from where one reaches 1 per μm to where all do, is 0.05 eV.", "Up to 10 eV, the mean ε₂, smoothed by 0.1 eV, has peaks of 7.2 at 3.9 eV, 4.2 at 7.0 eV and 3.7 at 8.2 eV."]}, "run_times": {"this_property": ["HSE06 single point with band energies (16 atoms, 24 k-points, bands at 5 k-points): 25 s on 16 vCPUs (Intel Xeon).", "r²SCAN+rVV10 single point with independent-particle optics (16 atoms, 50 k-points, 149 bands, k·p interpolation between the k-points): 1.8 min on 4 vCPUs (Intel Xeon).", "r²SCAN+rVV10 single point with independent-particle optics (16 atoms, 50 k-points, 1 k-point for the optics, 39 empty bands): 64 s on 4 vCPUs (Intel Xeon).", "Together these used 18 vCPU-minutes."]}}